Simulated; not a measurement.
{"formula": "C18H20CoN4O6", "space_group": "P-1", "property": "effective masses", "method": {"name": "r²SCAN+rVV10 without spin–orbit coupling or phonons, as the bare bands' conductivity masses, averaged over each edge's carriers at 300 K", "program": "The DFT code and BoltzTraP2 26.3.1", "known_error": "We have no test on magnets or on bands as narrow as its electrons' and holes', whose masses depend strongly on the functional, and whose real carriers often hop as small polarons."}, "notes": ["A carrier's mass is the harmonic mean over directions.", "The distance to the next band is the least at one k-point, among the states within 0.1 eV of the edge.", "A density-of-states mass is that of one band with both spins which would hold as many carriers.", "The moments are held in their order, which a real crystal may have lost at 300 K. Another order, even of nearly the same energy, can halve or double a heavy mass.", "Values are capped at 50 mₑ. A heavier mass is only rough, and the interpolation's noise can make it far too light.", "Coordinates of k are in the reciprocal axes of the conventional cell.", "The remaining notes are on the crystal's structure and ground state.", "Without a U, the gap in r²SCAN+rVV10 of a compound with moments on an open d shell can be several times too narrow.", "r²SCAN+rVV10 can choose the wrong magnetic order, or give one to a crystal that really has none."], "caution": "Some of these results are doubtful; see the notes after them.", "structure": {"cell": {"a": 6.878, "b": 8.55, "c": 8.764, "alpha": 101.4, "beta": 113.14, "gamma": 103.94}, "sites": [["N", "2i", 0.1297, 0.9864, 0.2542], ["N", "2i", 0.2664, 0.0654, 0.5445], ["H", "2i", 0.0682, 0.6479, 0.0715], ["H", "2i", 0.1678, 0.4479, 0.2355], ["H", "2i", 0.1806, 0.2349, 0.4011], ["H", "2i", 0.2781, 0.9775, 0.9033], ["H", "2i", 0.3231, 0.5389, 0.5578], ["H", "2i", 0.3142, 0.8452, 1.0019], ["H", "2i", 0.3213, 0.1374, 0.6714], ["H", "2i", 0.3015, 0.5189, 0.8538], ["H", "2i", 0.3829, 0.8296, 0.7271], ["H", "2i", 0.4781, 0.5395, 0.1698], ["Co", "1a", 0, 0, 0], ["C", "2i", 0.1348, 0.6863, 0.2129], ["C", "2i", 0.1668, 0.8498, 0.3082], ["C", "2i", 0.1901, 0.5758, 0.3056], ["C", "2i", 0.1911, 0.1107, 0.3988], ["C", "2i", 0.2537, 0.8987, 0.4922], ["C", "2i", 0.2775, 0.6271, 0.489], ["C", "2i", 0.3116, 0.7895, 0.5857], ["C", "2i", 0.3798, 0.2798, 0.0179], ["C", "2i", 0.4802, 0.5332, 0.9222], ["O", "2i", 0.1961, 0.8776, 0.9235], ["O", "2i", 0.2492, 0.2369, 0.0818], ["O", "2i", 0.4052, 0.1758, 0.9074]], "relaxed_in": "r²SCAN+rVV10", "starting_structure": "a measured one from the Crystallography Open Database"}, "values": {"electron_mass_mₑ": "over 50", "electron_masses_by_direction_mₑ": {"at 8° from a": 36, "at 11° from b": "over 50", "at 10° from the normal to the ab plane": "over 50"}, "electron_density_of_states_mass_mₑ": 12, "effective_density_of_conduction_states_at_300_K_per_cm3": 9.8e+20, "conduction_bottom_at": "zone-boundary point k = (0.5, 0, −0.5)", "distance_to_the_next_conduction_band_of_its_spin_eV": 0.87, "distance_to_the_conduction_bottom_of_the_other_spin_eV": 0.86, "hole_mass_mₑ": "over 50", "hole_masses_by_direction_mₑ": {"at 3° from [101]": 24, "at 18° from [110]": "over 50", "at 16° from [011]": "over 50"}, "hole_density_of_states_mass_mₑ": 12, "effective_density_of_valence_states_at_300_K_per_cm3": 1e+21, "valence_top_at": "zone-boundary point k = (0.5, −0.5, 0)", "distance_to_the_next_valence_band_of_its_spin_eV": 0.1, "distance_to_the_valence_top_of_the_other_spin_eV": 0.32}, "ground_state": {"method": "r²SCAN+rVV10", "program": "dft", "energy_above_hull_meV_per_atom": 137, "magnetic_order": "ferromagnetic", "kind_of_order_is_decided_in_this_method": false}, "notes_on_the_results": {"notes": ["Electrons, whose edge lies at the zone-boundary point k = (0.5, 0, −0.5): 35.9 mₑ at 8° from a, 180 at 11° from b and 580 at 10° from the normal to the ab plane, with a harmonic mean of 86. Their density-of-states mass, that of one band with both spins which would hold as many carriers as all their valleys do, is 11.5 mₑ. At the edge's own wavevector, the next band of its spin lies 1.03 eV higher. Among the states within 0.1 eV of the edge, that vertical distance falls to about 0.87 eV. The other spin's edge lies about 0.86 eV higher.", "Holes, whose edge lies at the zone-boundary point k = (0.5, −0.5, 0): 24.4 mₑ at 3° from [101], 270 at 18° from [110] and 920 at 16° from [011], with a harmonic mean of 66. Their density-of-states mass, that of one band with both spins which would hold as many carriers as all their valleys do, is 12.0 mₑ. At the edge's own wavevector, the next band of its spin lies 0.16 eV lower. Among the states within 0.1 eV of the edge, that vertical distance falls to about 0.10 eV. The other spin's edge lies about 0.32 eV lower.", "HSE06 puts the conduction bottom at zone-boundary point k = (0.5, −0.5, 0), so the electrons' masses may differ from these.", "The gap of these bands, 1.72 eV, is well under HSE06's, 4.21, but HSE06 can overstate the gaps of such compounds, so either may be the nearer.", "The remaining notes are on the crystal's structure and ground state.", "The magnetic order is undecided, since the lowest states are too close to rank with confidence."]}, "run_times": {"this_property": ["r²SCAN+rVV10 single point with band energies, 4 runs (49 atoms, 120 k-points, spin-polarised): from 64 s (bands at 40 k-points) to 3.6 min (bands at 320 k-points) on 16 vCPUs, summing to 7.7 min.", "BoltzTraP2, band interpolation and Boltzmann transport (49 atoms, 4 bands, 61 irreducible k-points): 4 s on 4 vCPUs (AMD EPYC).", "Together these used 2.1 vCPU-hours."]}}